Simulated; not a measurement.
{"series": "Crystals in P4/mbm with 4 B and 2+4 X in the primitive cell (further candidates)", "what_changes": "the element X, and at times its site or the structure's type", "about": "These values are gathered from the members' own records, and the series may have further members that aren't given here. A pair of members is compared in the methods that have both. The methods disagree on it if two put it in opposite orders, each by more than any stated margin, and it's otherwise too close to tell if one is within that margin. Signs are counted likewise. A percentage is null where the mean size is within the margin. Agreement between methods doesn't show that they're right.", "quantities": [{"quantity": "the mean ρλ at 295 K, in 1e-16 Ω m²", "methods_and_checks": ["Plane-wave PAW DFT, on perfect crystals, each at its functional's own 0 K lattice."], "members": [{"member": "V3B2 (space group P4/mbm)", "note": "In HSE06 the program warned of a possible lower state, with a gap or unpaired spins, though true metals can get that warning too. A search of the primitive cell found one 3.7 meV an atom lower, with opposed moments of up to 0.74 µB. All other HSE06 values here are of the higher state. In HSE06 the lower one's mean ρλ is 15.9e-16 Ω m², or 1.04 times the higher one's. Hybrids tend to overstate metals' magnetism, and no finer mesh was tried, so the real crystal may have no such state.", "r²SCAN": 13.8, "PBEsol": 13.1, "RPBE": 13.7, "r²SCAN with spin–orbit coupling": 13.8, "LAK": 14.2, "TASK": 13.9, "HSE06": 15.3}, {"member": "Mo3B2 (space group P4/mbm)", "note": "In HSE06 the program warned of a possible lower state, with a gap or unpaired spins, though true metals can get that warning too. A search of the primitive cell found none.", "r²SCAN": 8.81, "PBEsol": 8.82, "RPBE": 9.03, "r²SCAN with spin–orbit coupling": 9.03, "LAK": 8.75, "TASK": 8.8, "HSE06": 8.84}, {"member": "Ta3B2 (space group P4/mbm)", "note": "In HSE06 the program warned of a possible lower state, with a gap or unpaired spins, though true metals can get that warning too. A search of the primitive cell found none.", "r²SCAN": 15.1, "PBEsol": 14.5, "RPBE": 15.2, "r²SCAN with spin–orbit coupling": 15.5, "LAK": 15.4, "TASK": 15.5, "HSE06": 15.6}], "agreement": {"margin": 0.05, "all methods": {"on_each_member's_sign": {"agree": 3, "disagree": 0}, "on_each_pair's_order": {"agree": 3, "disagree": 0}}, "PBEsol against r²SCAN": {"on_each_member's_sign": {"agree": 3, "disagree": 0}, "on_each_pair's_order": {"agree": 3, "disagree": 0}, "mean_difference": -0.43, "mean_absolute_difference_as_percent_of_the_mean_size": 3.5, "mean_absolute_difference_in_changes_between_members_as_percent_of_their_mean_size": 11.3}, "RPBE against r²SCAN": {"on_each_member's_sign": {"agree": 3, "disagree": 0}, "on_each_pair's_order": {"agree": 3, "disagree": 0}, "mean_difference": 0.0733, "mean_absolute_difference_as_percent_of_the_mean_size": 1.1, "mean_absolute_difference_in_changes_between_members_as_percent_of_their_mean_size": 5.1}, "r²SCAN with spin–orbit coupling against r²SCAN": {"on_each_member's_sign": {"agree": 3, "disagree": 0}, "on_each_pair's_order": {"agree": 3, "disagree": 0}, "mean_difference": 0.207, "mean_absolute_difference_as_percent_of_the_mean_size": 1.6, "mean_absolute_difference_in_changes_between_members_as_percent_of_their_mean_size": 6.4}, "LAK against r²SCAN": {"on_each_member's_sign": {"agree": 3, "disagree": 0}, "on_each_pair's_order": {"agree": 3, "disagree": 0}, "mean_difference": 0.213, "mean_absolute_difference_as_percent_of_the_mean_size": 2.0, "mean_absolute_difference_in_changes_between_members_as_percent_of_their_mean_size": 7.3}, "TASK against r²SCAN": {"on_each_member's_sign": {"agree": 3, "disagree": 0}, "on_each_pair's_order": {"agree": 3, "disagree": 0}, "mean_difference": 0.163, "mean_absolute_difference_as_percent_of_the_mean_size": 1.4, "mean_absolute_difference_in_changes_between_members_as_percent_of_their_mean_size": 6.5}, "HSE06 against r²SCAN": {"on_each_member's_sign": {"agree": 3, "disagree": 0}, "on_each_pair's_order": {"agree": 3, "disagree": 0}, "mean_difference": 0.677, "mean_absolute_difference_as_percent_of_the_mean_size": 5.4, "mean_absolute_difference_in_changes_between_members_as_percent_of_their_mean_size": 23.4}}}, {"quantity": "the bulk's mean phonon-limited resistivity at 295 K, in µΩ cm", "methods_and_checks": ["Plane-wave PAW DFT, on perfect crystals, each at its functional's own 0 K lattice. The linearised Boltzmann equation was solved with harmonic phonons and their couplings from density-functional perturbation theory. It leaves out thermal expansion, anharmonicity, defects, and scattering by other electrons or by spins. A mean resistivity is that of the mean conductivity. A mean free path is the Fermi surface's ρλ over the resistivity, unless it's weighted by the current. This method missed its lab check. At room temperature the main method differed from the measured phonon-limited resistivities of 10 compounds by a factor of 1.6 on average (7 too low). Studies of one compound can differ by 70%. It differed from 16 less certain values, most of which include defects' resistance, by a factor of 1.9 on average (15 too low)."], "members": [{"member": "V3B2 (space group P4/mbm)", "r²SCAN": 9.54, "PBEsol": 8.94, "RPBE": 10.2}, {"member": "Mo3B2 (space group P4/mbm)", "r²SCAN": 21.1, "PBEsol": 20.1, "RPBE": 23.1, "r²SCAN with spin–orbit coupling": 21.5}, {"member": "Ta3B2 (space group P4/mbm)", "r²SCAN": 8.98, "PBEsol": 8.41, "RPBE": 9.76, "r²SCAN with spin–orbit coupling": 9.57}], "agreement": {"margin": 0.05, "all methods": {"on_each_member's_sign": {"agree": 3, "disagree": 0}, "on_each_pair's_order": {"agree": 3, "disagree": 0}}, "PBEsol against r²SCAN": {"on_each_member's_sign": {"agree": 3, "disagree": 0}, "on_each_pair's_order": {"agree": 3, "disagree": 0}, "mean_difference": -0.723, "mean_absolute_difference_as_percent_of_the_mean_size": 5.5, "mean_absolute_difference_in_changes_between_members_as_percent_of_their_mean_size": 3.5}, "RPBE against r²SCAN": {"on_each_member's_sign": {"agree": 3, "disagree": 0}, "on_each_pair's_order": {"agree": 3, "disagree": 0}, "mean_difference": 1.15, "mean_absolute_difference_as_percent_of_the_mean_size": 8.7, "mean_absolute_difference_in_changes_between_members_as_percent_of_their_mean_size": 11.1}, "r²SCAN with spin–orbit coupling against r²SCAN": {"on_each_member's_sign": {"agree": 2, "disagree": 0}, "on_each_pair's_order": {"agree": 1, "disagree": 0}, "mean_difference": 0.495, "mean_absolute_difference_as_percent_of_the_mean_size": 3.3, "mean_absolute_difference_in_changes_between_members_as_percent_of_their_mean_size": 1.6}}}, {"quantity": "the mean resistivity of a 10 nm square line with diffuse walls at 295 K, in µΩ cm", "methods_and_checks": ["Plane-wave PAW DFT, on perfect crystals, each at its functional's own 0 K lattice. Each film or square line is a flawless single crystal at 295 K, with the bulk's bands, and with walls that are assumed to scatter every electron diffusely. Grain boundaries, liners, surface states and confinement are left out, so the narrowest widths only show that model's limit. It's solved in the relaxation-time approximation, in which each state takes the transport time of the nearest patch of the Fermi surface in the bulk's full Boltzmann solution for scattering by phonons. A mean is over 192 evenly spread orientations, as for long grains in series. This model passed its lab check on elemental metals' films. With diffuse faces the main method differed from 16 measured rises in resistivity of thin single-crystal films, of 6 elemental metals and nearly all from one laboratory, by 39% on average (12 too low), where our limit for passing is 50%, and gave about half of the one magnet's. It differed from 12 less certain values by a factor of 1.5 on average. An earlier study of this model missed a stricter limit on more films. Lines are unchecked. No compound has a firm check."], "members": [{"member": "V3B2 (space group P4/mbm)", "r²SCAN": 24.9, "PBEsol": 23.3, "RPBE": 25.5}, {"member": "Mo3B2 (space group P4/mbm)", "r²SCAN": 30.3, "PBEsol": 29.7, "RPBE": 32.8, "r²SCAN with spin–orbit coupling": 30.9}, {"member": "Ta3B2 (space group P4/mbm)", "r²SCAN": 25.3, "PBEsol": 23.9, "RPBE": 26.2, "r²SCAN with spin–orbit coupling": 26.6}], "agreement": {"margin": 0.2, "all methods": {"on_each_member's_sign": {"agree": 3, "disagree": 0}, "on_each_pair's_order": {"agree": 3, "disagree": 0}}, "PBEsol against r²SCAN": {"on_each_member's_sign": {"agree": 3, "disagree": 0}, "on_each_pair's_order": {"agree": 3, "disagree": 0}, "mean_difference": -1.2, "mean_absolute_difference_as_percent_of_the_mean_size": 4.5, "mean_absolute_difference_in_changes_between_members_as_percent_of_their_mean_size": 18.5}, "RPBE against r²SCAN": {"on_each_member's_sign": {"agree": 3, "disagree": 0}, "on_each_pair's_order": {"agree": 3, "disagree": 0}, "mean_difference": 1.33, "mean_absolute_difference_as_percent_of_the_mean_size": 5.0, "mean_absolute_difference_in_changes_between_members_as_percent_of_their_mean_size": 35.2}, "r²SCAN with spin–orbit coupling against r²SCAN": {"on_each_member's_sign": {"agree": 2, "disagree": 0}, "on_each_pair's_order": {"agree": 1, "disagree": 0}, "mean_difference": 0.95, "mean_absolute_difference_as_percent_of_the_mean_size": 3.4, "mean_absolute_difference_in_changes_between_members_as_percent_of_their_mean_size": 14.0}}}]}